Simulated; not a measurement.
{"reaction": "ZrCp(OtBu)3 → ZrCp(OH)(OtBu)2 + Me2C=CH2", "what": "Loss of an alkene from OtBu in tris(tert-butoxo)(cyclopentadienyl)zirconium, in the gas", "ligands": {"Cp": "cyclopentadienyl", "OtBu": "tert-butoxo", "OH": "hydroxo"}, "about": "Each species is calculated as one uncharged molecule in vacuum, in its lowest form found, whatever its form in a real solid, liquid or vapour. Molecules are chosen to fill series, and some have never been made.", "series": ["Loss of an alkene from OtBu in MCp(OtBu)3, in the gas", "Loss of an alkene from OtBu in Zr(OtBu)3Z, in the gas"], "method": {"program": "The DFT code, in Gaussian basis sets, with all electrons and scalar relativity (X2C).", "structures": "Shapes, conformers and spins were searched with the learned potential OrbMol-v2. The lowest few of each spin were then relaxed in PBE0-D3(BJ), which also gave the harmonic vibrations. That used x2c-TZVPPall on C and H, and the energies' basis on other atoms.", "energies": "Single points on those structures, each with a search for lower electronic states, in x2c-TZVPPall (quadruple zeta from K on) with added diffuse functions, and with no counterpoise correction. Open shells are unrestricted, and so is a singlet where that lowers it. Each species has the spin that is lowest in ωB97M-V, which is the main method. ωB97M(2) is a double hybrid.", "thermal_terms": "An ideal gas at 1 bar, of rigid rotors with PBE0-D3(BJ)'s unscaled harmonic vibrations. The entropy of modes under about 100 cm⁻¹ is damped by Grimme's formula. Only one conformer counts, so entropies and free energies of floppy molecules are rough. All the methods share these terms, and the spin–orbit shift.", "charges_and_bond_orders": "Intrinsic charges and spin populations come from the DFT code's own form of intrinsic atomic orbitals, and bond orders are Wiberg–Mayer indices in similar orbitals.", "spin_orbit_coupling": "Its shift is that of self-consistent two-component PBE0, in a triple-zeta basis with spin–orbit core potentials on heavy atoms. A light degenerate radical has its first-order lowering instead, and a free F, Cl or Br atom has its hydride's shift plus that lowering (an atom's from the DFT code's built-in PBE atom)."}, "check_against_measurements": "This kind of step is unchecked, as the check had no such case. On 16 measured enthalpies of reductive elimination (of H2, CH4, SiH4 or a halogen, mostly from groups 13 and 14), ωB97M-V is off by a mean of 11 kJ/mol (3.7%), and passes the marks that were set beforehand.", "check_of_the_search": "Of 139 random reactions that were searched again, with 2.5 times the effort and other random starts, 0 of 263 species and 2 of 32 saddles came out over 4 kJ/mol lower. The largest fall in a barrier was 41 kJ/mol (13%). The reaction enthalpies moved by a mean of 0.1 kJ/mol (0.04%). That leaves out 1 whose repeat hadn't ended.", "products_less_reactants": {"enthalpy_at_298_K_kJ_per_mol": {"ωB97M-V": 75.9, "PBE0-D3(BJ)": 81.0, "r²SCAN-D4": 76.0, "ωB97M(2)": 80.2}, "agreement": "The 4 values agree on its sign. They span 5 kJ/mol, or 7% of ωB97M-V's.", "its_parts_kJ_per_mol": {"ωB97M-V electronic energy": 86.5, "spin–orbit shift": 0.0, "PBE0-D3(BJ) zero-point energy": -12.8, "heating to 298 K": 2.2}, "PBE0-D3(BJ)_entropy_at_298_K_J_per_mol_K": 189, "ωB97M-V_Gibbs_energy_at_1_bar_kJ_per_mol": {"298 K": 20, "500 K": -22, "700 K": -63}, "D3(BJ)_dispersion's_part_of_PBE0's_value_kJ_per_mol": 19.1}, "barrier": {"path": "One step, in the reactant's spin, in which a hydrogen moves from the alkyl group's second carbon to the ligand's donor atom, whose bond to that group breaks. No other mechanism was searched, and one may be faster.", "search": "It's the lowest found in 48 tries with the learned potential OrbMol-v2, refined in PBE0-D3(BJ). It was followed downhill to both sides in PBE0-D3(BJ) too.", "check_against_measurements": "This kind of step is unchecked, as the check had no such case. A check on 9 measured activation energies (of β-hydride elimination from alkyls of B, Al and Ga, and of the decay of SiH4, Si2H6 and GeH4) missed its marks, as only 5 gave a saddle in PBE0. With ωB97M-V added for such saddles, 9 of the same cases give one, and ωB97M-V is off by a mean of 10 kJ/mol (6.3%), and most on Si2H6, whose saddle lies under its products. Its changes between like molecules are 83% off, and too few are clear for a verdict.", "from_the_separate_reactants_to_the_saddle_without_tunnelling": {"enthalpy_at_298_K_kJ_per_mol": {"ωB97M-V": 249.6, "PBE0-D3(BJ)": 243.1, "r²SCAN-D4": 224.1, "ωB97M(2)": 249.2}, "agreement": "The 4 values agree on its sign. They span 26 kJ/mol, or 10% of ωB97M-V's.", "its_parts_kJ_per_mol": {"ωB97M-V electronic energy": 268.4, "spin–orbit shift": 0.0, "PBE0-D3(BJ) zero-point energy": -18.7, "heating to 298 K": 0.0}, "PBE0-D3(BJ)_entropy_at_298_K_J_per_mol_K": -9, "ωB97M-V_Gibbs_energy_at_1_bar_kJ_per_mol": {"298 K": 252, "500 K": 254, "700 K": 255}, "D3(BJ)_dispersion's_part_of_PBE0's_value_kJ_per_mol": -7.5}, "saddle_in_PBE0-D3(BJ)": {"imaginary_wavenumber_cm⁻¹": 1484, "breaking": [{"bond": "C–H", "length_Å": 1.249, "order": 0.51}, {"bond": "O–C", "length_Å": 2.169, "order": 0.25}], "forming": [{"bond": "O–H", "length_Å": 1.425, "order": 0.26}], "moving_hydrogen's_intrinsic_charge_e": 0.33, "centre's_intrinsic_charge_e": 1.48, "atoms_Å": "Zr 0.000 0.000 0.000; C 0.703 1.469 -2.012; C 1.886 0.870 -1.545; C 2.148 1.370 -0.250; C 1.132 2.292 0.075; C 0.231 2.344 -1.006; H 0.234 1.288 -2.967; H 2.478 0.140 -2.075; H 2.976 1.089 0.383; H 1.034 2.821 1.009; H -0.668 2.940 -1.056; C -1.989 -1.363 -2.847; C -2.690 -0.509 -1.796; C -3.906 -1.253 -1.255; C -3.119 0.825 -2.394; O -1.811 -0.271 -0.732; H -1.661 -2.304 -2.403; H -1.109 -0.844 -3.231; H -2.651 -1.586 -3.687; H -4.620 -1.476 -2.051; H -4.414 -0.652 -0.499; H -3.596 -2.195 -0.798; H -3.594 1.442 -1.629; H -3.827 0.683 -3.214; H -2.252 1.365 -2.777; C 1.656 -3.224 -1.788; C 1.674 -2.851 -0.310; C 1.166 -4.018 0.531; C 3.085 -2.470 0.123; O 0.824 -1.763 -0.106; H 2.309 -4.075 -1.992; H 0.642 -3.482 -2.097; H 1.991 -2.379 -2.392; H 1.178 -3.748 1.589; H 1.785 -4.907 0.394; H 0.140 -4.262 0.248; H 3.084 -2.169 1.172; H 3.449 -1.632 -0.473; H 3.777 -3.306 0.001; C -1.846 -2.022 2.410; C -1.959 -0.653 2.964; C -3.047 0.209 2.454; C -1.234 -0.289 4.123; O -0.362 0.288 1.839; H -0.864 -2.449 2.600; H -2.591 -2.639 2.928; H -2.062 -2.048 1.343; H -3.103 0.166 1.367; H -3.988 -0.179 2.865; H -2.927 1.239 2.785; H -0.725 -1.079 4.664; H -0.467 0.179 3.256; H -1.625 0.528 4.720"}}, "rates": {"method": "Transition-state theory for this one path, with no tunnelling or recrossing. It's capped where the step or its reverse would outrun the collisions of hard spheres 5 Å across. It's the forward rate alone, in the high-pressure limit, so a small molecule at a reactor's pressure can be far slower, and a surface far faster. The rates aren't checked against measurements, and an error of 10 kJ/mol changes one 8-fold at 300 °C. The methods share their entropies, whose error can be tenfold too, and isn't in the spread.", "200 °C": {"log10_of_the_rate_per_s": {"ωB97M-V": -15.0, "PBE0-D3(BJ)": -14.3, "r²SCAN-D4": -12.2, "ωB97M(2)": -15.0}, "spread_across_methods_in_powers_of_ten": 2.8, "in_ωB97M-V": {"set_by": "the saddle", "ΔH_kJ_per_mol": 250, "log10_of_the_prefactor_of_exp(−ΔH/RT)_per_s": 12.6}}, "300 °C": {"log10_of_the_rate_per_s": {"ωB97M-V": -10.1, "PBE0-D3(BJ)": -9.5, "r²SCAN-D4": -7.8, "ωB97M(2)": -10.1}, "spread_across_methods_in_powers_of_ten": 2.3, "in_ωB97M-V": {"set_by": "the saddle", "ΔH_kJ_per_mol": 250, "log10_of_the_prefactor_of_exp(−ΔH/RT)_per_s": 12.7}}, "400 °C": {"log10_of_the_rate_per_s": {"ωB97M-V": -6.7, "PBE0-D3(BJ)": -6.2, "r²SCAN-D4": -4.7, "ωB97M(2)": -6.6}, "spread_across_methods_in_powers_of_ten": 2.0, "in_ωB97M-V": {"set_by": "the saddle", "ΔH_kJ_per_mol": 250, "log10_of_the_prefactor_of_exp(−ΔH/RT)_per_s": 12.8}}}, "species": [{"species": "ZrCp(OtBu)3", "name": "tris(tert-butoxo)(cyclopentadienyl)zirconium", "formula": "C17H32O3Zr", "spin": "singlet", "starts_relaxed": {"by the learned potential": 48, "by DFT, until clearly higher": 2}, "in_PBE0-D3(BJ)": {"bonds_to_the_centre": [{"ligand": "Cp", "count": 1, "binds": "by 5 of its 5 possible donor atoms", "distances_Å": {"Zr–C": [2.554, 2.556, 2.559, 2.562, 2.566]}, "sum_of_those_bonds'_orders": 0.98, "ligand's_intrinsic_charge_e": -0.42}, {"ligand": "OtBu", "count": 3, "distances_Å": {"Zr–O": 1.928}, "bond_order": 0.98, "relaxed_force_constant_N_per_m": 347, "ligand's_intrinsic_charge_e": -0.37}], "angles_degrees": {"Cp–Zr–O": [113, 114], "O–Zr–O": [104, 105]}, "centre's_charge_e": {"intrinsic": 1.5, "Bader": 2.52}, "dipole_moment_D": 0.38, "highest_filled_level_eV": -6.7, "orbital_gap_eV": 6.4, "zero_point_energy_kJ_per_mol": 1208.5, "entropy_at_298_K_J_per_mol_K": 751, "strongest_harmonic_infrared_bands_[cm⁻¹,km/mol]": [[807, 251], [1062, 918], [1227, 788], [1263, 236], [3133, 342]], "atoms_Å": "Zr 0.000 0.000 0.000; C 0.865 1.660 -1.750; C 1.978 1.324 -0.958; C 1.757 1.822 0.344; C 0.510 2.483 0.349; C -0.046 2.377 -0.940; H 0.724 1.403 -2.789; H 2.839 0.761 -1.282; H 2.422 1.713 1.188; H 0.048 2.955 1.201; H -1.005 2.758 -1.253; C -1.558 -1.680 -3.223; C -2.309 -0.804 -2.229; C -3.514 -1.548 -1.668; C -2.749 0.496 -2.890; O -1.451 -0.506 -1.164; H -1.215 -2.592 -2.731; H -0.684 -1.150 -3.607; H -2.193 -1.957 -4.067; H -4.221 -1.807 -2.459; H -4.027 -0.928 -0.930; H -3.189 -2.467 -1.176; H -3.258 1.132 -2.163; H -3.433 0.303 -3.719; H -1.884 1.037 -3.277; C 2.597 -2.697 -1.505; C 2.206 -2.472 -0.050; C 1.672 -3.761 0.563; C 3.394 -1.956 0.752; O 1.184 -1.516 -0.006; H 3.383 -3.451 -1.591; H 1.730 -3.031 -2.078; H 2.962 -1.768 -1.947; H 1.367 -3.584 1.595; H 2.431 -4.546 0.552; H 0.803 -4.108 0.003; H 3.094 -1.770 1.785; H 3.762 -1.021 0.327; H 4.212 -2.679 0.754; C -2.464 -0.431 3.351; C -1.009 -0.027 3.150; C -0.756 1.358 3.732; C -0.079 -1.050 3.791; O -0.751 0.004 1.775; H -2.644 -1.411 2.907; H -2.718 -0.475 4.412; H -3.123 0.291 2.865; H -1.408 2.091 3.255; H -0.950 1.373 4.807; H 0.281 1.654 3.565; H -0.252 -1.123 4.866; H -0.242 -2.033 3.344; H 0.962 -0.767 3.624"}}, {"species": "ZrCp(OH)(OtBu)2", "name": "bis(tert-butoxo)(cyclopentadienyl)(hydroxo)zirconium", "formula": "C13H24O3Zr", "spin": "singlet", "starts_relaxed": {"by the learned potential": 48, "by DFT, until clearly higher": 2}, "in_PBE0-D3(BJ)": {"bonds_to_the_centre": [{"ligand": "Cp", "count": 1, "binds": "by 5 of its 5 possible donor atoms", "distances_Å": {"Zr–C": [2.536, 2.549, 2.551, 2.557, 2.563]}, "sum_of_those_bonds'_orders": 1.01, "ligand's_intrinsic_charge_e": -0.4}, {"ligand": "OH", "count": 1, "distances_Å": {"Zr–O": 1.956}, "bond_order": 0.95, "relaxed_force_constant_N_per_m": 277, "ligand's_intrinsic_charge_e": -0.42}, {"ligand": "OtBu", "count": 2, "distances_Å": {"Zr–O": 1.924}, "bond_order": 0.99, "relaxed_force_constant_N_per_m": 345, "ligand's_intrinsic_charge_e": -0.36}], "angles_degrees": {"Cp–Zr–O": [113, 114], "O–Zr–O": [104, 105]}, "centre's_charge_e": {"intrinsic": 1.53, "Bader": 2.52}, "dipole_moment_D": 1.06, "highest_filled_level_eV": -6.81, "orbital_gap_eV": 6.5, "zero_point_energy_kJ_per_mol": 912.4, "entropy_at_298_K_J_per_mol_K": 650, "strongest_harmonic_infrared_bands_[cm⁻¹,km/mol]": [[1060, 450], [1081, 193], [1225, 356], [1250, 257], [3134, 240]], "atoms_Å": "Zr 0.000 0.000 0.000; C -0.329 2.043 -1.503; C 1.065 1.825 -1.451; C 1.496 2.062 -0.133; C 0.367 2.428 0.635; C -0.756 2.425 -0.215; H -0.959 1.927 -2.372; H 1.689 1.513 -2.274; H 2.504 1.956 0.236; H 0.366 2.662 1.689; H -1.770 2.651 0.075; O 0.493 -1.229 -1.439; H 0.825 -1.270 -2.330; C 2.690 0.239 2.968; C 1.563 -0.772 2.805; C 2.107 -2.192 2.889; C 0.489 -0.549 3.862; O 0.982 -0.604 1.541; H 3.178 0.129 3.938; H 3.439 0.096 2.186; H 2.303 1.257 2.893; H 1.298 -2.910 2.746; H 2.572 -2.377 3.859; H 2.851 -2.355 2.107; H -0.329 -1.255 3.717; H 0.087 0.464 3.784; H 0.891 -0.684 4.868; C -4.030 0.134 -0.316; C -3.178 -0.445 0.806; C -3.336 0.377 2.079; C -3.555 -1.898 1.063; O -1.834 -0.411 0.410; H -3.886 -0.443 -1.230; H -5.090 0.114 -0.055; H -3.745 1.169 -0.514; H -3.048 1.415 1.900; H -4.369 0.363 2.431; H -2.695 -0.025 2.866; H -4.598 -1.985 1.372; H -3.407 -2.489 0.158; H -2.923 -2.314 1.850"}}, {"species": "Me2C=CH2", "name": "isobutene", "formula": "C4H8", "smiles": "C=C(C)C", "spin": "singlet"}], "run_times": ["search over shapes, conformers and spins, with the learned potential OrbMol-v2, 3 runs (12 to 53 atoms): 18 to 956 s each on 4 vCPUs (AMD EPYC, Intel Xeon).", "PBE0-D3(BJ) relaxations and vibrations, in the DFT code (53 atoms): 1,084 s on 32 vCPUs (AMD EPYC).", "single points in four functionals, with PBE0's charges and bond orders, in the DFT code, 2 runs (53 atoms): 367 to 388 s each on 32 vCPUs (AMD EPYC).", "PBE0-D3(BJ) relaxations and vibrations, in the DFT code (41 atoms): 1,008 s on 16 vCPUs (AMD EPYC).", "single points in four functionals, with PBE0's charges and bond orders, in the DFT code (41 atoms): 440 s on 16 vCPUs (AMD EPYC).", "PBE0-D3(BJ) relaxations and vibrations, in the DFT code (12 atoms): 16 s on 4 vCPUs (AMD EPYC).", "single points in four functionals, with PBE0's charges and bond orders, in the DFT code (12 atoms): 53 s on 4 vCPUs (AMD EPYC).", "PBE0 single points without and with spin–orbit coupling, in the DFT code, 3 runs (41 to 53 atoms): 67 to 70 s each on 16 vCPUs (AMD EPYC).", "PBE0 single points without and with spin–orbit coupling, in the DFT code (12 atoms): 4 s on 4 vCPUs (AMD EPYC).", "search for the saddle point, with the learned potential OrbMol-v2 (53 atoms): 3,072 s on 4 vCPUs (AMD EPYC).", "PBE0-D3(BJ) saddle search and vibrations, in the DFT code (53 atoms): 2,052 s on 32 vCPUs (AMD EPYC)."]}